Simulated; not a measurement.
{"formula": "Sm3Au3Bi4", "space_group": "I-43d", "property": "effective masses", "method": {"name": "r²SCAN+rVV10 without spin–orbit coupling or phonons, as the bare bands' conductivity masses, averaged over each edge's carriers at 300 K", "program": "Our DFT code and BoltzTraP2 26.3.1", "known_error": "We have no test with 4f electrons in the core, and in our tests on two lead chalcogenides, of whose gaps spin–orbit coupling takes much, masses without it were about four times the measured ones or more."}, "notes": ["The distance to the next band is the least at one k-point, among the states within 0.1 eV of the edge.", "Spin–orbit coupling on its heavy atoms can change the masses markedly.", "Real 4f levels, which are left out, can lie within the gap, and then take the place of a band edge.", "Coordinates of k are in the reciprocal axes of the conventional cell.", "The remaining notes are on the crystal's structure and ground state.", "Sm is calculated as trivalent, with its 4f electrons held in the core, so their moment and levels are left out. Its PAW file is pslibrary's, regenerated with an added f projector that was set by agreement with VASP.", "Sm's empty 4f level may really lie below the conduction band, and narrow the gap.", "Without spin–orbit coupling, the gap in r²SCAN+rVV10 of a compound of Pb, Bi or Po can be far wider than the real one, as it is in PbTe and Bi₂Te₃."], "caution": "Some of these results are doubtful; see the notes after them.", "structure": {"cell": {"a": 10.136}, "sites": [["Sm", "12a", 0.375, 0, 0.25], ["Au", "12b", 0.875, 0, 0.25], ["Bi", "16c", 0.0896, 0.0896, 0.0896]], "relaxed_in": "r²SCAN+rVV10", "starting_structure": "a calculated one from the Materials Project"}, "values": {"electron_mass_mₑ": 0.2, "electron_density_of_states_mass_mₑ": 0.61, "effective_density_of_conduction_states_at_300_K_per_cm3": 1.2e+19, "conduction_bottom_at": "near k = (0.58, 0, 0)", "distance_to_the_next_conduction_band_eV": 0.0, "hole_mass_mₑ": 1.2, "hole_density_of_states_mass_mₑ": 7.0, "effective_density_of_valence_states_at_300_K_per_cm3": 4.7e+20, "valence_top_at": "near k = (0.33, 0.33, 0)", "distance_to_the_next_valence_band_eV": 0.0}, "ground_state": {"method": "r²SCAN+rVV10", "program": "our DFT code", "energy_above_hull_meV_per_atom": 0, "magnetic_order_without_4f_moments": "none"}, "notes_on_the_results": {"notes": ["Spin–orbit coupling, which is left out, may take much of so narrow a gap or invert it, which would make these masses false.", "The remaining notes are on the crystal's structure and ground state.", "A further run in VASP shows that spin–orbit coupling may open, close or invert a gap in the ground state."]}, "run_times": {"this_property": ["Our DFT code, r²SCAN+rVV10 single point with band energies, 6 runs (20 atoms, 4×4×4 k-mesh): from 17 s (bands at 10 k-points) to 2.3 min (bands at 320 k-points) on 16 vCPUs (AMD EPYC), summing to 8.8 min.", "Our DFT code, r²SCAN+rVV10 single point with band energies (20 atoms, 4×4×4 k-mesh, bands at 2 k-points): 17 s on 4 vCPUs (AMD EPYC).", "BoltzTraP2, band interpolation and Boltzmann transport (20 atoms, 7 bands, 499 irreducible k-points): 10 s on 4 vCPUs (AMD EPYC).", "Together these used 2.4 vCPU-hours."]}}